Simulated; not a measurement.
{"formula": "C2H4F7OSb", "space_group": "P2_1/c", "property": "Mössbauer parameters", "of": {"nucleus": "121Sb"}, "method": {"name": "r²SCAN+rVV10", "program": "dft", "known_error": "In our tests its isomer shifts missed 16 measured ones by 0.5 mm/s on average, and its quadrupole couplings missed 83 measured ones of various elements, three of them Sb's, by 10% in the median."}, "notes": ["The parameters are for atoms at rest. Velocities are for the γ ray of 37.13 keV. The coupling is eQVzz, for the ground level's tabulated quadrupole moment Q of −543 mb (Stone, IAEA, INDC(NDS)-0833, 2021).", "The isomer shift is against InSb, from the density at the nucleus by a straight line that is fitted to the measured shifts of 16 sites. In our tests that line put InSb itself at +0.47 mm/s, and not at zero. How well it ranks similar crystals hasn't been tested.", "Spin–orbit coupling is left out, which can move the gradients at and beside Sb. In our tests it moved some heavy elements' by next to nothing, and Bi's in Bi₂Se₃ by over half.", "The remaining notes are on the crystal's structure and ground state.", "In a crystal of molecules, the gap in r²SCAN+rVV10 was typically 35 to 45% narrower than by G₀W₀ in our tests."], "structure": {"cell": {"a": 9.891, "b": 7.277, "c": 9.948, "beta": 112.29}, "sites": [["Sb", "4e", 0.2356, 0.2373, 0.1686], ["H", "4e", 0.0206, 0.7267, 0.1945], ["H", "4e", 0.3942, 0.6269, 0.9623], ["H", "4e", 0.4029, 0.6417, 0.5289], ["H", "4e", 0.4165, 0.6818, 0.3562], ["C", "4e", 0.1391, 0.7292, 0.2386], ["C", "4e", 0.3719, 0.7291, 0.4341], ["O", "4e", 0.2098, 0.7149, 0.3703], ["F", "4e", 0.0806, 0.0948, 0.6463], ["F", "4e", 0.1244, 0.1325, 0.986], ["F", "4e", 0.1443, 0.0704, 0.2562], ["F", "4e", 0.2029, 0.7472, 0.149], ["F", "4e", 0.3222, 0.0931, 0.5823], ["F", "4e", 0.341, 0.157, 0.852], ["F", "4e", 0.3874, 0.0649, 0.1984]], "relaxed_in": "r²SCAN+rVV10", "starting_structure": "a measured one from the Crystallography Open Database"}, "values": {"sites": {"Sb": {"isomer_shift_mm_per_s": 9.95, "quadrupole_coupling_mm_per_s": 0.76, "Vzz_1e21_V_per_m2": -1.74, "asymmetry": 0.29, "Vzz_axis": "at 14° to its shortest bond (to F)"}}}, "ground_state": {"method": "r²SCAN+rVV10", "program": "dft", "energy_above_hull_meV_per_atom": 185, "magnetic_order": "none"}, "notes_on_the_results": {"notes": ["By Löwdin's projections, Sb's valence shell holds 0.88 s and 1.47 p electrons, of which the p orbital along the axis of Vzz holds 0.49 electrons, and the two across it 0.49 each on average. These counts move charge from anions to cations, so they compare only between sites with like neighbours, and to about 0.03 electron. In our tests an imbalance of under 0.2 electron followed the gradient poorly. In a few test crystals an s electron was worth about −19 mm/s of shift, and a p electron +1.", "The remaining notes are on the crystal's structure and ground state.", "Its volume ends 7% smaller than in the measured structure from which it began. The calculation leaves out thermal and zero-point expansion."]}, "run_times": {"this_property": ["r²SCAN+rVV10 single point with electric field gradients (60 atoms, 60 k-points): 53 s on 16 vCPUs (Intel Xeon).", "r²SCAN+rVV10 single point (60 atoms, 60 k-points): 54 s on 16 vCPUs (Intel Xeon).", "Together these used 29 vCPU-minutes."]}}